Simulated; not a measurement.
{"formula": "C16H30Al2N2O2", "space_group": "P-1", "property": "refractive index and optical absorption", "method": {"name": "r²SCAN+rVV10 by independent particles, moved to HSE06's gap, without excitons, local fields, phonons or spin–orbit coupling", "program": "dft", "known_error": "In our tests on three crystals of molecules or rare-gas atoms the refractive index was 6 to 9% too high, partly because their relaxed cells are denser than the measured ones."}, "notes": ["Local fields, which are strong in a molecule or a molecular ion, would lower the index most along its bonds, and can halve the birefringence, though they hardly changed a carbonate's.", "The onsets rest on HSE06's gap, which is too narrow in such crystals, and leave out excitons, which lower a real edge and so take back much of that error, or reverse it. In our two tests, that gap lay 0.3 and 0.4 eV above the measured edge of absorption.", "Coordinates of k are in the reciprocal axes of the conventional cell.", "The remaining notes are on the crystal's structure and ground state.", "In a crystal of molecules, the gap in r²SCAN+rVV10 was typically 35 to 45% narrower than by G₀W₀ in our tests."], "structure": {"cell": {"a": 5.637, "b": 8.348, "c": 10.632, "alpha": 67.82, "beta": 80.47, "gamma": 72.55}, "sites": [["N", "2i", 0.128, 0.4364, 0.1698], ["H", "2i", -0.0118, 0.1151, 0.2451], ["H", "2i", 0.09, 0.1664, 0.6599], ["H", "2i", 0.1631, 0.6163, 0.9], ["H", "2i", 0.1682, 0.3725, 0.6007], ["H", "2i", 0.1693, 0.9065, 0.9766], ["H", "2i", 0.1344, 0.6828, 0.5829], ["H", "2i", 0.1947, 0.392, 0.9235], ["H", "2i", 0.1838, 0.1438, 0.0961], ["H", "2i", 0.2176, 0.8907, 0.5075], ["H", "2i", 0.281, 0.2059, 0.754], ["H", "2i", 0.3053, -0.0082, 0.2526], ["H", "2i", 0.3652, 0.7068, 0.4501], ["H", "2i", 0.4219, 0.7233, 0.974], ["H", "2i", 0.4327, 0.8576, 0.0651], ["H", "2i", 0.4817, 0.9292, 0.6349], ["Al", "2i", 0.1786, 0.6327, 0.206], ["C", "2i", 0.0591, 0.5154, 0.9272], ["C", "2i", 0.1177, 0.269, 0.6925], ["C", "2i", 0.1782, 0.121, 0.2043], ["C", "2i", 0.2447, 0.2667, 0.2296], ["C", "2i", 0.3096, 0.7959, 0.0396], ["C", "2i", 0.2878, 0.7456, 0.5389], ["C", "2i", 0.4318, 0.2128, 0.3225], ["C", "2i", 0.485, 0.6739, 0.6384], ["O", "2i", 0.4305, 0.4989, 0.3171]], "relaxed_in": "r²SCAN+rVV10", "starting_structure": "a measured one from the Crystallography Open Database"}, "values": {"refractive_index_at_long_wavelengths": 1.68, "electronic_permittivity": 2.83, "refractive_index_at_589_nm": 1.73, "refractive_index_at_589_nm_by_polarisation": {"at 49° from c": 1.58, "nearly perpendicular to the ac plane": 1.71, "at 39° from a": 1.88}, "birefringence_at_long_wavelengths": 0.234, "birefringence_at_589_nm": 0.297, "abbe_number": 19, "onset_of_direct_absorption_at_1_per_μm_eV": 3.66, "onset_above_band_gap_eV": 0.05, "onset_of_direct_absorption_at_10_per_μm_eV": 3.76, "direct_absorption_at_589_nm_per_μm": 0, "efficiency_of_an_ideal_solar_cell_0.5_μm_thick_by_direct_absorption_percent": 0.7}, "ground_state": {"method": "r²SCAN+rVV10", "program": "dft", "energy_above_hull_meV_per_atom": 193, "magnetic_order": "none"}, "notes_on_the_results": {"notes": ["Every transition is moved up by 0.81 eV, which makes the least direct gap 3.66 eV, as in HSE06. The band gap in HSE06 is 3.61 eV, and without phonons nothing is absorbed between the two.", "The transition across r²SCAN+rVV10's least direct gap, at the zone-boundary point k = (0.5, 0, 0), is weak: its Kane energy 2|p|²/m is 0.76 eV, as a mean over polarisations. The first transition at that point whose mean Kane energy is 1 eV or more lies 2.57 eV higher. But absorption is strong just above that gap, so the transition across the least direct gap doesn't describe the edge.", "Some polarisation reaches 1 per μm at 3.66 eV, and each has done so by 4.02 eV. But they don't all reach it at once until 4.99 eV.", "Up to 11 eV, the mean ε₂, smoothed by 0.1 eV, has peaks of 2.3 at 3.9 eV, 1.5 at 5.0 eV, 1.5 at 6.3 eV and 1.9 at 7.0 eV.", "The remaining notes are on the crystal's structure and ground state.", "Its volume ends 7% smaller than in the measured structure from which it began. The calculation leaves out thermal and zero-point expansion."]}, "run_times": {"this_property": ["HSE06 single point with band energies (52 atoms, 24 k-points, bands at 5 k-points): 22 s on 32 vCPUs (AMD EPYC).", "r²SCAN+rVV10 single point with independent-particle optics (52 atoms, 48 k-points, 24-point k-mesh for the optics, 176 bands, k·p interpolation between the k-points): 37 s on 16 vCPUs (AMD EPYC).", "r²SCAN+rVV10 single point with independent-particle optics (52 atoms, 48 k-points, 1 k-point for the optics, 70 empty bands): 17 s on 16 vCPUs (AMD EPYC).", "Together these used 26 vCPU-minutes."]}}